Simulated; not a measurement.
{"formula": "Rh6Sn5B2", "space_group": "P-62m", "property": "relaxed structure and formation energy", "method": {"name": "r²SCAN", "program": "dft", "known_error": "On alloys and other crystals with few anions or none in our tests, it missed measured formation enthalpies by 0.05 eV per atom and volumes by 1.5% on average. Its competing phases and elements may have used one too. Put on one zero, their energies agreed within 0.13 meV per atom in nine of ten, but about one magnetic run in fifty ended in another state."}, "notes": ["A learned potential took the relaxation's first steps, and DFT finished it. No distortion of lower symmetry was looked for, except any that an order of spins or orbitals brings, so the crystal may be unstable against one.", "The values with spin–orbit coupling rest on a further run, with no atom moved. All the others leave it out.", "The hull is built from a list of measured and predicted phases of these elements, in the same method. Most of those were relaxed by a learned potential and then loosely by DFT, which in a few left the potential's cell as it was.", "In our tests the cohesive energies of 22 transition metals missed by 0.4 eV per atom on average, and a compound carries its elements' errors in proportion.", "The states at the Fermi level are averaged over about 0.1 eV.", "A label such as Sn1 counts that element's sites, in the structure's order.", "Our list of phases has no other structure of this formula, so none was compared.", "r²SCAN puts grey tin, the reference for Sn, about 0.1 eV per atom too far below white tin, the metal (against the real difference in Mehl et al., arXiv:2010.07168). So a metal's formation energy can be about 0.1 eV too high for each Sn atom, as our fit to measured intermetallics also finds, with a wide scatter. That changes its energy above the hull only where elemental Sn is a competing phase."], "structure": {"cell": {"a": 6.603, "c": 5.582}, "sites": [["Rh", "6i", 0.2523, 0, 0.2471], ["Sn", "2c", "1/3", "2/3", 0], ["Sn", "3g", 0.5971, 0, 0.5], ["B", "1a", 0, 0, 0], ["B", "1b", 0, 0, 0.5]], "relaxed_in": "r²SCAN", "before_relaxation": {"source": "a measured one from the Crystallography Open Database", "space_group": "P-62m", "cell": {"a": 6.548, "c": 5.573}, "sites": [["Rh", "6i", 0.2551, 0, 0.2458], ["Sn", "2c", "1/3", "2/3", 0], ["Sn", "3g", 0.5982, 0, 0.5], ["B", "1a", 0, 0, 0], ["B", "1b", 0, 0, 0.5]]}}, "values": {"formation_energy_eV_per_atom": -0.47, "energy_above_hull_meV_per_atom": 0, "cohesive_energy_eV_per_atom": 5.19, "band_gap_eV": 0.0, "states_at_fermi_level_per_eV_per_atom": 0.25, "unenhanced_sommerfeld_coefficient_mJ_per_K2_per_mol_of_atoms": 0.59, "density_g_per_cm3": 9.71, "volume_Å3_per_atom": 16.21, "magnetic_order": "none", "formation_energy_with_spin_orbit_eV_per_atom": -0.465, "band_gap_with_spin_orbit_eV": 0.0, "states_at_fermi_level_with_spin_orbit_per_eV_per_atom": 0.25, "dimensions_of_bonding": 3, "is_polar": false, "nearest_neighbours_Å": {"Rh–B": 2.16, "Sn–B": 2.66, "Rh–Sn": 2.68}, "neighbours": {"Rh": "2 B at 2.16 and 2.18 Å (80° apart), 5 Sn (1 at 2.68, 2 at 2.72 and 2 at 2.87 Å) and 4 Rh (1 at 2.76, 1 at 2.82 and 2 at 2.89 Å)", "Sn1": "6 Rh at 2.87 Å and 6 Sn at 3.44 Å", "Sn2": "1 B at 2.66 Å, 6 Rh (2 at 2.68 and 4 at 2.72 Å) and 8 Sn (4 at 3.44 and 4 at 3.48 Å)", "B1": "6 Rh at 2.16 Å [BRh₆ trigonal prism]", "B2": "6 Rh at 2.18 Å and 3 Sn at 2.66 Å"}, "lowest_mixture_of_other_formulas": [{"formula": "Rh5Sn7", "space_group": "I4mm", "share_of_atoms": 0.554, "formation_energy_eV_per_atom": -0.453, "structure_is_by_analogy": true}, {"formula": "RhB", "space_group": "P6_3/mmc", "share_of_atoms": 0.277, "formation_energy_eV_per_atom": -0.435, "structure_is_from": "the Materials Project"}, {"formula": "Rh6Sn4B", "space_group": "P6_3/mmc", "share_of_atoms": 0.169, "formation_energy_eV_per_atom": -0.507, "structure_is_from": "the Materials Project"}], "energy_above_that_mixture_meV_per_atom": -13}, "measured": ["Measured at an unlisted temperature: a = 6.548 Å and c = 5.573 Å (Klünter and Jung, Zeitschrift für anorganische und allgemeine Chemie, 1996; COD 1510817). The relaxed volume is 1.9% larger. In the measured cell, the relaxed fractional coordinates put every atom within 0.02 Å of its measured place.", "Measured: volume 15.92 Å³/atom (diffraction)."], "notes_on_the_results": {"notes": ["The formation energy is relative to fcc Rh, grey Sn and α-rhombohedral B.", "The relaxed crystal is itself among the listed phases, one from the Materials Project, and the Materials Project or the COD lists a sample in its space group.", "No lower state came from starting with parallel spins.", "Its electrons could fill whole bands, but these overlap the next by at least 0.91 eV."]}, "run_times": {"relaxation_and_ground_state": ["r²SCAN single point, 5 runs (13 atoms): from 14 s (189 k-points, light settings) to 24 s (576 k-points) on 4 vCPUs (AMD EPYC), summing to 1.7 min.", "r²SCAN relaxation (13 atoms, 252 k-points, 5 steps): 11 s on 16 vCPUs (AMD EPYC).", "r²SCAN single point with band energies (13 atoms, 252 k-points, bands at 106 k-points): 17 s on 16 vCPUs (AMD EPYC).", "r²SCAN single point with density of states (13 atoms, 150 k-points, 1,200-point k-mesh for the density of states): 10 s on 16 vCPUs (AMD EPYC).", "r²SCAN+SOC single point with density of states (13 atoms, 150 k-points, 1,200-point k-mesh for the density of states): 40 s on 16 vCPUs (AMD EPYC).", "Together these used 27 vCPU-minutes."]}}